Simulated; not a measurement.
{"material": "amorphous SiO₂/largely crystalline HfO₂ with an oxide layer of 75% Al and 25% Hg", "family": "dipole layers between amorphous silica and largely crystalline hafnia", "design": {"dopant": "Al", "codopant": "Hg", "share": 25}, "added_cations_1e14_per_cm2": {"Al": 5.44, "Hg": 1.81}, "method": "Learned potentials made this structure. NEP89 quenched the two films, and PET-MAD relaxed them, and then, with every mass set to 25 u, melted the middle of the stack at 5000 K, held it at 3200 K for 4.5 ps, cooled it to 1400 K in 9 ps and then to 100 K, and relaxed it. r²SCAN at 500 eV (PAW, Γ point, dipole correction) then relaxed it for up to 12 steps, towards 0.12 eV/Å. Atoms tagged 0 stayed where the potentials put them, and those tagged 2 moved as one body. The undoped stacks' and crystalline oxides' values were calculated beforehand in the DFT code, with the same PAW files. A threshold shift is the vacuum step of a blank, which is the same stack with a layer of HfO₂, less this stack's.", "check_against_measurements": "This method missed its check: for six elements, differences between mean shifts were 0.32 V off, where 0.25 was allowed and predicting no change gives 0.44. That supports a large change's direction, and not its size. The other quantities are unchecked. Measured with Al alone, in other stacks: +40 mV for each 10¹⁴/cm² (Suarez-Segovia et al., IEEE Electron Device Letters), and +0.12 V for 0.56 nm of its oxide (Zheng et al., IEEE Transactions on Electron Devices, 2022). No measured shift was compared for Hg.", "limits": "There is no silicon channel, gate metal or fixed charge, and the layer was put at the interface by hand. The potentials have no explicit long-range electrostatics. PET-MAD's energies favour large dipoles more than r²SCAN's do, so it probably exaggerates differences between layers. The slab's free faces can set its gap. The melt's height is fixed by an assumed volume for each oxide, which the added thickness mostly repeats.", "note": "This is one small glass. Its step scatters from glass to glass by 0.6 to 1.2 V, depending on the layer, so only the mean of many is a prediction. A state's shares are as the DFT code divides it among the atoms, and another division would give other shares.", "zero_of_the_shifts": "The blank only adds HfO₂ to HfO₂, which should shift nothing, yet its vacuum step lies 0.26 ± 0.05 V from that of the stack with no layer, for an unknown cause. So the zero of these shifts is unsure by about that much, and those from the blank were mostly more negative than the measured ones.", "threshold_shift_of_all_cells_V": {"mean": -0.363, "standard_error": 0.088, "cells": 101, "mean_from_the_stack_with_no_layer": -0.082}, "r2SCAN": {"vacuum_step_hafnia_less_silica_eV": -2.837, "slab_gap_eV": 2.72, "highest_filled_state_shares": {"Si": 0.01, "O": 0.9, "Hf": 0.01, "Al": 0.02, "Hg": 0.06}, "lowest_empty_state_shares": {"Si": 0.0, "O": 0.76, "Hf": 0.24, "Al": 0.0, "Hg": 0.0}, "threshold_shift_V": 2.216, "largest_force_left_eV_per_angstrom": 1.262, "dopants": {"Al": {"effective_coordination_number": 4.3, "oxygen_bond_angstrom": 1.8, "share_of_its_oxygens_on_Si": 0.35, "share_of_its_oxygens_on_Hf": 0.65}, "Hg": {"effective_coordination_number": 1.11, "oxygen_bond_angstrom": 2.152, "share_of_its_oxygens_on_Si": 0.0, "share_of_its_oxygens_on_Hf": 0.5}}, "Si_O_Si_bridges": 43, "oxygens_on_one_Si": 10, "O_O_bonds": 1}, "structure_from_the_learned_potentials": {"cell_angstrom": [10.5, 10.5, 29.0], "elements": "Si O O Si Si O O O O Si O O O Si O Si O Si O O O O Si O Si Si Si Si O O Si O O O Si Si Si Si O O O O Si O O O Si O O O O O O O O Si O O O O O O O O O Si O Si O Si O Si O O O Hf O O Hf O Hf Hf Hf O O Hf Hf O Hf O O O Hf O Hf O O O O O Hf Hf O O Hf O Hf O O O O O O Hf Hf O O Hf O O O O O Hf O Hf O O O Hf O Hf O O O Hf Hf O O Hf O O O O O Al O Al O Al O Al Hg O O Hg O O Al O Al O O", "tags": "0111101011101010110111000111001100110100100001010011111111011110001000012122112121212112222112111121222122111121111221221211222222122112121121211111111111111111111", "positions_angstrom": [[6.169, 8.598, 8.646], [2.542, 0.326, 13.758], [9.919, 3.149, 9.873], [2.243, 10.43, 12.228], [0.539, 2.962, 13.355], [3.147, 6.063, 6.886], [4.269, 3.176, 12.147], [7.966, 6.501, 6.143], [5.496, 7.97, 9.94], [9.92, 0.407, 11.856], [0.231, 10.416, 15.452], [3.481, 0.656, 8.306], [8.239, 4.635, 11.067], [1.668, 5.991, 7.576], [3.855, 6.716, 11.502], [1.436, 3.488, 6.277], [8.283, 0.176, 15.905], [3.237, 2.826, 16.294], [7.749, 8.847, 8.837], [2.065, 3.431, 13.394], [5.05, 1.352, 10.304], [2.647, 1.217, 11.369], [9.06, 3.06, 6.623], [9.16, 4.525, 7.267], [2.323, 1.757, 8.494], [9.802, 4.298, 10.999], [7.823, 6.02, 11.796], [0.828, 6.96, 10.271], [2.502, 4.258, 5.264], [5.231, 5.897, 5.486], [8.852, 7.888, 9.549], [10.286, 4.14, 12.547], [0.892, 1.212, 9.015], [1.892, 6.64, 9.056], [5.364, 7.261, 11.395], [0.608, 1.398, 15.968], [6.396, 6.218, 6.63], [2.83, 7.682, 12.282], [6.425, 4.864, 7.567], [9.197, 1.808, 7.656], [8.207, 7.324, 10.895], [5.918, 7.503, 7.486], [6.14, 3.351, 6.99], [2.119, 2.193, 6.941], [5.834, 2.175, 8.06], [3.024, 2.847, 9.551], [3.899, 4.96, 5.914], [2.206, 4.026, 16.194], [10.445, 3.09, 5.683], [4.702, 3.563, 6.241], [3.14, 9.188, 11.74], [4.05, 5.166, 14.074], [0.064, 5.558, 10.389], [2.516, 9.279, 16.25], [1.395, 7.203, 11.737], [3.792, 2.222, 10.901], [6.221, 5.918, 11.674], [9.282, 0.704, 10.333], [7.493, 2.953, 6.108], [4.756, 5.908, 16.7], [5.765, 8.321, 12.493], [10.394, 8.271, 9.904], [5.549, 10.445, 14.259], [9.209, 6.753, 8.474], [0.376, 6.528, 6.656], [5.028, 0.92, 8.725], [0.735, 9.957, 11.853], [9.854, 1.72, 9.139], [5.696, 10.062, 8.225], [9.309, 6.097, 7.026], [1.32, 4.409, 7.637], [3.638, 3.706, 13.589], [7.251, 10.14, 21.918], [8.806, 8.888, 20.149], [1.997, 2.404, 23.684], [5.501, 3.776, 22.208], [6.834, 8.491, 17.688], [8.9, 10.388, 12.978], [3.753, 6.36, 23.311], [4.831, 0.644, 16.802], [2.001, 3.774, 22.211], [5.634, 10.069, 18.226], [9.0, 9.026, 22.211], [5.406, 3.586, 20.057], [5.503, 5.214, 23.735], [7.13, 2.305, 19.555], [0.031, 8.061, 19.514], [7.249, 7.614, 21.727], [0.253, 6.361, 23.311], [0.248, 7.613, 21.727], [9.0, 7.656, 23.684], [10.156, 9.295, 17.878], [0.885, 8.33, 16.318], [5.502, 10.464, 23.734], [3.76, 10.357, 15.259], [4.1, 2.704, 14.903], [0.262, 4.241, 18.232], [7.156, 3.667, 18.069], [1.998, 7.654, 23.686], [9.076, 6.455, 19.378], [2.0, 9.025, 22.212], [7.252, 6.361, 23.31], [3.745, 7.613, 21.728], [10.047, 8.07, 14.87], [0.251, 1.112, 23.309], [0.251, 10.139, 21.921], [1.892, 5.407, 17.552], [5.63, 8.878, 20.131], [2.071, 3.617, 20.111], [10.313, 1.584, 17.455], [0.247, 2.363, 21.725], [3.304, 5.8, 18.895], [1.967, 1.233, 19.31], [8.85, 5.05, 17.904], [7.242, 7.532, 19.511], [9.001, 10.464, 23.734], [3.744, 2.363, 21.725], [5.359, 4.947, 18.388], [0.252, 4.89, 21.921], [2.001, 10.463, 23.735], [1.967, 8.538, 20.098], [5.498, 2.406, 23.68], [2.948, 7.696, 13.86], [3.82, 7.636, 19.625], [2.003, 5.213, 23.736], [3.751, 1.112, 23.309], [8.998, 2.406, 23.68], [3.751, 4.889, 21.921], [5.498, 7.655, 23.682], [9.001, 3.777, 22.209], [4.14, 8.776, 18.128], [7.252, 1.112, 23.307], [3.75, 10.139, 21.921], [9.281, 5.815, 16.219], [5.031, 8.057, 15.362], [5.5, 9.027, 22.21], [3.634, 2.197, 19.614], [7.246, 2.365, 21.724], [4.014, 3.127, 17.748], [0.463, 2.589, 19.425], [9.002, 5.214, 23.734], [5.548, 6.368, 19.829], [7.252, 4.892, 21.919], [2.258, 1.485, 16.267], [2.192, 6.66, 16.042], [9.109, 9.685, 14.606], [9.002, 3.146, 19.998], [3.737, 6.652, 15.079], [8.541, 6.124, 13.203], [9.066, 0.186, 17.462], [7.74, 0.668, 18.572], [6.109, 8.801, 14.074], [6.86, 1.63, 14.855], [6.967, 6.247, 15.229], [0.126, 2.537, 14.896], [6.932, 4.202, 14.843], [0.126, 1.758, 12.396], [0.765, 7.022, 18.001], [8.623, 6.882, 14.778], [7.728, 8.5, 14.599], [6.138, 7.127, 16.514], [5.337, 1.086, 19.588], [7.023, 6.115, 17.902]]}, "structure_after_r2SCAN": {"cell_angstrom": [10.5, 10.5, 29.0], "elements": "Si O O Si Si O O O O Si O O O Si O Si O Si O O O O Si O Si Si Si Si O O Si O O O Si Si Si Si O O O O Si O O O Si O O O O O O O O Si O O O O O O O O O Si O Si O Si O Si O O O Hf O O Hf O Hf Hf Hf O O Hf Hf O Hf O O O Hf O Hf O O O O O Hf Hf O O Hf O Hf O O O O O O Hf Hf O O Hf O O O O O Hf O Hf O O O Hf O Hf O O O Hf Hf O O Hf O O O O O Al O Al O Al O Al Hg O O Hg O O Al O Al O O", "tags": "0111101011101010110111000111001100110100100001010011111111011110001000012122112121212112222112111121222122111121111221221211222222122112121121211111111111111111111", "positions_angstrom": [[6.169, 8.598, 8.646], [2.325, 0.277, 13.726], [9.928, 3.137, 9.883], [2.049, 10.508, 12.151], [0.153, 2.971, 13.306], [3.147, 6.063, 6.886], [4.047, 3.257, 12.129], [7.966, 6.501, 6.143], [5.406, 7.94, 9.871], [9.67, 0.353, 11.777], [0.05, 10.46, 15.397], [3.481, 0.656, 8.306], [8.093, 4.626, 10.922], [1.668, 5.991, 7.576], [3.707, 6.805, 11.494], [1.436, 3.488, 6.277], [8.004, 0.259, 15.611], [2.671, 3.024, 16.122], [7.749, 8.847, 8.837], [1.723, 3.222, 13.324], [4.966, 1.376, 10.328], [2.511, 1.315, 11.375], [9.06, 3.06, 6.623], [9.16, 4.525, 7.267], [2.323, 1.757, 8.494], [9.671, 4.339, 10.896], [7.644, 5.984, 11.681], [0.772, 6.961, 10.216], [2.502, 4.258, 5.264], [5.231, 5.897, 5.486], [8.827, 7.876, 9.532], [10.08, 4.188, 12.464], [0.892, 1.212, 9.015], [1.892, 6.64, 9.056], [5.235, 7.232, 11.29], [0.103, 1.509, 15.92], [6.396, 6.218, 6.63], [2.666, 7.795, 12.186], [6.425, 4.864, 7.567], [9.197, 1.808, 7.656], [8.12, 7.29, 10.851], [5.918, 7.503, 7.486], [6.14, 3.351, 6.99], [2.119, 2.193, 6.941], [5.834, 2.175, 8.06], [2.98, 2.89, 9.52], [3.899, 4.96, 5.914], [1.731, 4.295, 15.96], [10.445, 3.09, 5.683], [4.702, 3.563, 6.241], [2.971, 9.282, 11.635], [3.407, 5.284, 13.859], [-0.013, 5.575, 10.336], [2.279, 9.573, 16.665], [1.263, 7.215, 11.721], [3.7, 2.265, 10.865], [6.042, 5.852, 11.577], [9.17, 0.699, 10.245], [7.493, 2.953, 6.108], [4.188, 6.067, 16.478], [5.7, 8.326, 12.316], [10.353, 8.288, 9.891], [5.206, 10.377, 13.966], [9.209, 6.753, 8.474], [0.376, 6.528, 6.656], [5.028, 0.92, 8.725], [0.557, 10.034, 11.808], [9.854, 1.72, 9.139], [5.696, 10.062, 8.225], [9.309, 6.097, 7.026], [1.32, 4.409, 7.637], [3.231, 3.744, 13.471], [6.436, 10.304, 21.658], [7.994, 9.029, 19.882], [1.183, 2.568, 23.423], [4.687, 3.94, 21.948], [6.097, 8.553, 17.516], [8.624, 10.16, 12.782], [2.938, 6.523, 23.051], [4.434, 0.565, 16.405], [1.186, 3.938, 21.95], [5.111, 10.275, 17.982], [8.186, 9.19, 21.95], [4.662, 3.742, 19.839], [4.689, 5.378, 23.474], [6.349, 2.478, 19.308], [-0.753, 8.177, 19.316], [6.435, 7.778, 21.466], [-0.562, 6.525, 23.051], [-0.567, 7.777, 21.466], [8.186, 7.819, 23.424], [9.486, 9.429, 17.71], [0.432, 8.569, 16.308], [4.688, 10.628, 23.473], [3.529, 9.945, 14.976], [3.684, 2.903, 14.873], [-0.427, 4.289, 18.014], [6.371, 3.774, 17.825], [1.183, 7.818, 23.426], [8.375, 6.563, 19.195], [1.185, 9.189, 21.952], [6.438, 6.525, 23.05], [2.931, 7.777, 21.467], [9.71, 8.085, 14.877], [-0.564, 1.275, 23.048], [-0.564, 10.302, 21.66], [1.085, 5.532, 17.293], [4.731, 9.017, 19.773], [1.32, 3.76, 19.835], [9.672, 1.653, 17.334], [-0.568, 2.526, 21.464], [2.535, 5.979, 18.583], [1.222, 1.311, 19.198], [8.143, 5.07, 17.805], [6.501, 7.613, 19.326], [8.186, 10.628, 23.474], [2.93, 2.526, 21.464], [4.625, 5.09, 18.176], [-0.562, 5.054, 21.661], [1.187, 10.627, 23.474], [1.214, 8.684, 19.848], [4.684, 2.57, 23.419], [2.723, 7.961, 13.803], [3.015, 7.805, 19.37], [1.189, 5.377, 23.475], [2.937, 1.276, 23.049], [8.184, 2.57, 23.42], [2.937, 5.053, 21.66], [4.684, 7.819, 23.422], [8.187, 3.94, 21.948], [3.202, 9.158, 17.758], [6.437, 1.276, 23.047], [2.936, 10.302, 21.66], [8.841, 5.807, 16.179], [4.707, 8.111, 15.149], [4.686, 9.19, 21.949], [2.849, 2.341, 19.401], [6.432, 2.529, 21.463], [3.377, 3.299, 17.602], [-0.29, 2.678, 19.247], [8.188, 5.378, 23.474], [4.735, 6.541, 19.584], [6.437, 5.055, 21.658], [1.664, 1.77, 16.351], [1.645, 6.924, 15.897], [8.779, 9.661, 14.473], [8.216, 3.399, 19.699], [3.177, 6.623, 14.967], [8.264, 6.063, 13.159], [8.404, 0.297, 17.249], [7.014, 0.826, 18.268], [5.895, 8.762, 13.887], [6.289, 1.721, 14.11], [6.564, 6.192, 15.117], [-0.346, 2.638, 14.845], [6.57, 4.212, 14.378], [-0.368, 1.732, 12.476], [0.127, 7.204, 17.834], [8.25, 6.834, 14.72], [7.411, 8.468, 14.615], [5.692, 7.142, 16.301], [4.595, 1.259, 19.299], [6.372, 6.195, 17.781]]}, "run_times": ["melt and quench of 2 cells with the learned potential PET-MAD, 64 runs (163 atoms): 2,232 to 5,127 s each on 4 vCPUs (AMD EPYC, Intel Xeon).", "r²SCAN relaxation, 123 runs (163 atoms): 96 to 1,731 s each on 16 vCPUs (AMD EPYC, Intel Xeon).", "HSE06 single point, 3 runs (163 atoms): 412 to 767 s each on 16 vCPUs (AMD EPYC, Intel Xeon)."]}